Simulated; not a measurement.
{"formula": "Na3Cd2PaS6", "space_group": "C2/m", "property": "effective masses", "method": {"name": "r²SCAN without spin–orbit coupling or phonons, as the bare bands' conductivity masses, averaged over each edge's carriers at 300 K", "program": "The DFT code and BoltzTraP2 26.3.1"}, "notes": ["A carrier's mass is the harmonic mean over directions.", "The distance to the next band is the least at one k-point, among the states within 0.1 eV of the edge.", "A density-of-states mass gives the effective density of states at 300 K, and can lie under the conductivity mass where a band isn't parabolic.", "Values are capped at 50 mₑ. A heavier mass is only rough, and the interpolation's noise can make it far too light.", "In reality an actinide's 5f bands are much changed by spin–orbit coupling and by correlation, which are left out, so the figures for any edge that is made of them are only a rough guide.", "Coordinates of k are in the reciprocal axes of the conventional cell.", "The remaining notes are on the crystal's structure and ground state.", "Few compounds of Pa have been made, so a missing competing phase is likelier than usual.", "The gap in r²SCAN is typically 20 to 30% too narrow, by our tests.", "With spin–orbit coupling a gap in r²SCAN is usually too narrow, so it needn't be nearer the real one than the gap without."], "caution": "Some of these results are doubtful; see the notes after them.", "values": {"electron_mass_mₑ": "over 50", "electron_masses_by_direction_mₑ": {"along [10−1]": "over 50", "along b": "over 50", "at 2° from [101]": "over 50"}, "electron_density_of_states_mass_mₑ": 31, "effective_density_of_conduction_states_at_300_K_per_cm3": 4.4e+21, "conduction_bottom_at": "zone-boundary point k = (0, 1, 0.5)", "distance_to_the_next_conduction_band_eV": 0.16, "hole_mass_mₑ": 1.3, "hole_masses_by_direction_mₑ": {"along b": 0.89, "at 5° from a": 1.1, "at 5° from the normal to the ab plane": 4.9}, "hole_density_of_states_mass_mₑ": 3.2, "effective_density_of_valence_states_at_300_K_per_cm3": 1.4e+20, "valence_top_at": "near k = (0.35, 1, −0.36)", "distance_to_the_next_valence_band_eV": 0.02}, "structure": {"cell": {"a": 6.725, "b": 11.648, "c": 7.049, "beta": 108.53}, "sites": [["Na", "2a", 0, 0, 0], ["Na", "4g", 0, 0.3294, 0], ["Cd", "4h", 0, 0.1662, 0.5], ["Pa", "2d", 0, 0.5, 0.5], ["S", "4i", 0.252, 0, 0.729], ["S", "8j", 0.2387, 0.3375, 0.7295]], "relaxed_in": "r²SCAN", "starting_structure": "a calculated one from the Alexandria database"}, "ground_state": {"method": "r²SCAN", "program": "dft", "energy_above_hull_meV_per_atom": 17, "magnetic_order": "none"}, "notes_on_the_results": {"notes": ["The conduction band comes within 0.02 eV of its bottom at a point near k = (0.35, 1, −0.36) too.", "Electrons, whose edge lies at the zone-boundary point k = (0, 1, 0.5): 200 mₑ along [10−1], 290 along b and 390 at 2° from [101], with a harmonic mean of 270. Their band comes within 0.02 eV of that edge at a point near k = (0.35, 1, −0.36), where the gap counts as direct. Their density-of-states mass, with all bands and valleys, is 31.2 mₑ. At the edge's own wavevector, the next band lies 0.27 eV higher. Among the states within 0.1 eV of the edge, that vertical distance falls to about 0.16 eV.", "HSE06 puts a band edge in another valley, so the masses may differ from these."], "on_the_method": {"known_error": "We have no test on bands as narrow as its electrons', whose masses depend strongly on the functional, and whose real carriers often hop as small polarons."}}, "run_times": {"this_property": ["r²SCAN single point with band energies, 2 runs (12 atoms, 32 k-points): 9 s (bands at 1 k-point) and 24 s (bands at 63 k-points) on 4 vCPUs (Intel Xeon).", "r²SCAN single point with band energies, 5 runs (12 atoms, 32 k-points): from 10 s (bands at 320 k-points) to 21 s (bands at 270 k-points) on 16 vCPUs, summing to 76 s.", "BoltzTraP2, band interpolation and Boltzmann transport (12 atoms, 7 bands, 699 irreducible k-points): 37 s on 4 vCPUs (AMD EPYC).", "Together these used 25 vCPU-minutes."]}}